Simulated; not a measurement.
{"formula": "NaZnP", "space_group": "P4/nmm", "property": "phonon spectrum", "method": {"name": "harmonic phonons by finite displacements in r²SCAN", "program": "The DFT code for the forces and phonopy 4.13 for the interpolation, with our own scripts for the force constants and sums", "known_error": "In our tests of r²SCAN on insulators without moments, the highest optical frequency at Γ, without any longitudinal shift, was typically 1.3% from the measured one (91 crystals) and the entropy at 298 K 1.2% (62), with nine in ten within about 6 and 4%, but one soft polar mode was 30% too low."}, "notes": ["The force constants are from frozen waves at 10 distinct wavevectors, on a superlattice that is at least 16 Å across.", "The LO–TO splitting is from Born charges and ε∞ found by perturbation theory with r²SCAN.", "The optical frequencies at Γ are without the shift of the longitudinal modes.", "The sums over the modes are given whether or not the crystal survives to each temperature, and leave out anharmonicity and thermal expansion.", "An instability between the calculated wavevectors could be missed, as could a weak one to a uniform strain.", "The Debye temperature is that of a Debye spectrum with the same mean frequency, and can lie far from the usual one, which rests on the sound waves.", "The dispersion's lines are in the reciprocal axes of the conventional cell, and run from Γ up to the wave that doubles the primitive cell. A point with * is interpolated, which is least sure for the lowest branches, and can make a real mode imaginary. At ζ = 0 the longitudinal modes have their shift for that direction.", "The remaining notes are on the crystal's structure and ground state.", "A real form can lie above another if it is made at high pressure or temperature. DFT can also misrank two forms, as r²SCAN puts rutile above anatase, and hcp Co above bcc.", "The gap in r²SCAN is typically 20 to 30% too narrow, by our tests."], "caution": "The crystal's structure or ground state is in some doubt; see the notes after the results.", "values": {"has_imaginary_modes": false, "highest_frequency_cm-1": 321, "optical_frequencies_at_gamma_cm-1": [117, 117, 125, 125, 130, 148, 148, 178, 187, 206, 206, 239, 239, 290, 301], "highest_longitudinal_frequency_at_gamma_cm-1": 321, "frequencies_at_zone_boundary_cm-1": {"Z": [46, 46, 84, 101, 101, 130, 130, 130, 151, 151, 179, 191, 210, 210, 237, 237, 309, 320], "R": [89, 89, 95, 95, 119, 119, 141, 141, 153, 153, 212, 212, 215, 215, 262, 262, 293, 293], "X": [95, 95, 99, 99, 129, 129, 142, 142, 157, 157, 185, 185, 215, 215, 275, 275, 293, 293], "M": [96, 96, 108, 108, 124, 124, 160, 160, 169, 169, 171, 171, 255, 255, 270, 270, 286, 286], "A": [99, 99, 108, 108, 124, 124, 129, 129, 173, 173, 199, 199, 261, 261, 269, 269, 283, 283]}, "dispersion_cm-1": {"(ζ, 0, 0)": {"ζ = 0": [0, 0, 0, 117, 117, 125, 125, 130, 148, 148, 178, 187, 206, 239, 239, 291, 297, 301], "ζ = 1/8*": [21, 28, 57, 117, 120, 127, 133, 133, 144, 148, 182, 186, 206, 237, 245, 289, 296, 299], "ζ = 1/4*": [46, 58, 99, 115, 116, 131, 137, 139, 146, 150, 184, 188, 207, 232, 256, 291, 292, 296], "ζ = 3/8*": [73, 85, 104, 109, 125, 132, 137, 145, 150, 155, 181, 190, 210, 224, 265, 285, 293, 294], "ζ = 1/2": [95, 95, 99, 99, 129, 129, 142, 142, 157, 157, 185, 185, 215, 215, 275, 275, 293, 293]}, "(ζ, ζ, 0)": {"ζ = 0": [0, 0, 0, 117, 117, 125, 125, 130, 148, 148, 178, 187, 206, 239, 239, 291, 297, 301], "ζ = 1/8*": [38, 47, 70, 117, 128, 130, 132, 134, 140, 151, 183, 185, 216, 238, 249, 288, 292, 297], "ζ = 1/4": [71, 78, 108, 118, 127, 129, 134, 148, 158, 161, 178, 184, 231, 237, 272, 286, 287, 290], "ζ = 3/8*": [89, 92, 104, 115, 123, 131, 143, 164, 165, 169, 169, 181, 239, 252, 274, 281, 284, 290], "ζ = 1/2": [96, 96, 108, 108, 124, 124, 160, 160, 169, 169, 171, 171, 255, 255, 270, 270, 286, 286]}, "(0, 0, ζ)": {"ζ = 0": [0, 0, 0, 117, 117, 125, 125, 130, 148, 148, 187, 206, 206, 212, 239, 239, 301, 321], "ζ = 1/8*": [18, 18, 29, 113, 113, 128, 128, 130, 149, 149, 186, 207, 207, 209, 238, 238, 302, 321], "ζ = 1/4*": [33, 33, 56, 107, 107, 130, 130, 130, 150, 150, 184, 201, 208, 208, 238, 238, 305, 321], "ζ = 3/8*": [43, 43, 76, 103, 103, 130, 130, 130, 151, 151, 181, 193, 209, 209, 237, 237, 308, 320], "ζ = 1/2": [46, 46, 84, 101, 101, 130, 130, 130, 151, 151, 179, 191, 210, 210, 237, 237, 309, 320]}}, "density_of_states": {"bin_width_cm-1": 20, "percent_of_modes": [0, 0, 1, 4, 8, 10, 16, 13, 4, 8, 4, 6, 5, 7, 10, 2, 0]}, "mean_frequency_cm-1": 176, "mean_frequency_by_element_cm-1": {"Na": 155, "Zn": 133, "P": 240}, "debye_temperature_of_the_mean_frequency_K": 338, "widest_gap_cm-1": 0, "zero_point_energy_meV_per_atom": 32.8, "vibrational_free_energy_meV_per_atom": {"50 K": 32, "100 K": 29, "200 K": 12, "298 K": -17, "600 K": -146, "1000 K": -377}, "vibrational_entropy_J_per_K_mol_atoms": {"50 K": 2.7, "100 K": 10.1, "200 K": 23.1, "298 K": 32.1, "600 K": 48.9, "1000 K": 61.5}, "isochoric_heat_capacity_J_per_K_mol_atoms": {"50 K": 6.4, "100 K": 15.2, "200 K": 21.6, "298 K": 23.3, "600 K": 24.5, "1000 K": 24.8}, "isochoric_specific_heat_at_298_K_J_per_g_K": 0.586, "mean_on_site_force_constant_N_per_m": {"Na": 34, "Zn": 81, "P": 113}, "rms_displacement_along_one_axis_at_298_K_Å": {"Na": 0.131, "Zn": 0.104, "P": 0.093}, "rms_displacement_along_one_axis_at_0_K_Å": {"Na": 0.071, "Zn": 0.048, "P": 0.052}, "rms_displacement_by_axis_at_298_K_Å": {"Na": {"c": 0.122, "perpendicular to c": 0.136}, "Zn": {"c": 0.111, "perpendicular to c": 0.1}, "P": {"c": 0.093, "perpendicular to c": 0.093}}}, "structure": {"origin_choice": 2, "cell": {"a": 4.03, "c": 6.864}, "sites": [["Na", "2c", 0.25, 0.25, 0.3552], ["Zn", "2a", 0.75, 0.25, 0], ["P", "2c", 0.25, 0.25, 0.7886]], "relaxed_in": "r²SCAN", "starting_structure": "a calculated one from the Materials Project"}, "ground_state": {"method": "r²SCAN", "program": "dft", "energy_above_hull_meV_per_atom": 21, "magnetic_order": "none"}, "notes_on_the_results": {"notes": ["The zone's boundary is listed only where a wave doubles the cell. The softest mode there has 71% of its kinetic energy on Zn and 23% on P, and moves the atoms mostly perpendicular to c. Zn moves furthest.", "The spectrum has no gap wider than 6 cm⁻¹.", "The remaining notes are on the crystal's structure and ground state.", "The crystal lies 21 meV per atom above another structure of this formula, one built by analogy with a form of KZnP, in space group P6_3/mmc."]}, "run_times": {"this_property": ["r²SCAN single point, 7 runs (6 atoms, 256 k-points): 6 to 17 s each on 4 vCPUs (AMD EPYC), summing to 1.7 min.", "r²SCAN single point, 30 runs: from 7 s (12 atoms, 128 k-points) to 20 s (24 atoms, 64 k-points) on 16 vCPUs (AMD EPYC), summing to 6.3 min.", "r²SCAN DFPT permittivity and Born charges with their ground state (6 atoms, 192 k-points, 1,352-point k-mesh for the density and further k-points of its own for the field's response): 76 s on 4 vCPUs (AMD EPYC).", "phonopy, phonon spectrum and thermal properties from given force constants (6 atoms): 2 s on 4 vCPUs (Intel Xeon).", "phonopy, phonon density of states from given force constants (6 atoms): 2 s on 4 vCPUs (Intel Xeon).", "phonopy, phonon dispersion from given force constants (6 atoms): 1 s on 4 vCPUs (Intel Xeon).", "Together these used 1.9 vCPU-hours."]}}